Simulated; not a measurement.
{"formula": "La3Fe2Al3", "space_group": "C2/m", "property": "Bader charges", "method": {"name": "r²SCAN, with Bader's analysis of the density", "program": "our DFT code", "known_error": "In our tests on over 100 crystals, our DFT code's and VASP's mean charges of an element differed by 0.01 e in the median, and by about 0.3 e at most, in perchlorates, where our DFT code's match a calculation with all the electrons."}, "notes": ["Sites are numbered by element in the order of the structure's list, and are given only where an element's atoms differ by 0.05 e or more.", "A Bader charge is not an oxidation state: in a salt it's usually smaller, and in an alloy it also counts how the atoms share the space.", "Our own script averages the atoms' charges, and gives any maximum of the density on a bond between two like atoms of a non-metal or metalloid to those atoms.", "Electrons between the atoms, as in an electride, count as an atom's unless the density has a maximum there.", "The remaining notes are on the crystal's structure and ground state.", "r²SCAN puts the magnetic metals Cr, Fe and Co too low in energy beside many of their compounds, so one that has been made can seem unstable, most of all where that element is among its competing phases.", "r²SCAN can give a metal moments that are too large, or that the real one lacks, and can choose the wrong order."], "structure": {"cell": {"a": 17.03, "b": 4.291, "c": 5.171, "beta": 95.78}, "sites": [["La", "2a", 0, 0, 0], ["La", "4i", 0.1568, 0, 0.5553], ["Fe", "4i", 0.2205, 0, 0.0646], ["Al", "2d", 0, 0.5, 0.5], ["Al", "4i", 0.3594, 0, 0.9539]], "relaxed_in": "r²SCAN", "starting_structure": "a guess, made by putting other elements into a known structure and scaling its cell"}, "values": {"mean_charges_e": {"La": 1.14, "Fe": -1.28, "Al": -0.28}, "charges_of_unlike_sites_e": {"Al1": -1.01, "Al2": 0.08}, "mean_basin_volumes_Å3": {"La": 24.8, "Fe": 21.3, "Al": 23.6}}, "ground_state": {"method": "r²SCAN", "program": "our DFT code", "energy_above_hull_meV_per_atom": 142, "magnetic_order": "ferromagnetic"}, "run_times": {"this_property": ["Our DFT code, r²SCAN single point with Bader charges (8 atoms, 576 k-points, spin-polarised): 40 s on 16 vCPUs (AMD EPYC)."]}}